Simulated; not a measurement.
{"formula": "NiSiAsP2", "space_group": "Cm", "property": "optical response and colour of a metal", "method": {"name": "r²SCAN", "program": "dft", "known_error": "In our tests on 21 metals, its reflectance near 633 nm missed the measured one by 4 percentage points in the median, but by 19 to 28 in copper, TiN and AuAl₂, and in an earlier test by 38 in VN."}, "notes": ["The spectrum is that of independent particles, without local fields or spin–orbit coupling. The free electrons' damping isn't calculated, but taken as 0.1 eV. The transitions between bands are smeared by 0.1 eV, and their lifetimes, which would smooth peaks and dips, are left out.", "A reflectance is a flat surface's at normal incidence, and the colour is that of its mirror reflection in daylight. They and ε are means over polarisations. The film is free-standing and has that mean ε, and the sunlight is AM1.5G. The sphere is far smaller than the wavelength, and a value for a range is a mean over photon energy.", "The lowest plasmon is taken as the first energy at which ε₁ rises through zero with an ε₂ under 2, or under 5 if that zero is sharp. The strongest peak of energy loss can lie far higher. Over 8 eV ε₁ often grazes zero, so the plasmon can be many eV wide, and another zero could have counted. Its energy hasn't been tested against measurement."], "structure": {"cell": {"a": 10.098, "b": 3.612, "c": 4.716, "beta": 108.14}, "sites": [["Ni", "2a", 0, 0, 0], ["Si", "2a", 0.2233, 0, 0.3085], ["As", "2a", 0.7679, 0, 0.6555], ["P", "2a", 0.4413, 0, 0.2543], ["P", "2a", 0.5525, 0, 0.7486]], "relaxed_in": "r²SCAN", "starting_structure": "a calculated one from the Alexandria database"}, "values": {"unscreened_plasma_energy_of_free_electrons_eV": 4.35, "least_unscreened_plasma_energy_over_polarisations_eV": 3.56, "polarisation_of_plasmon_and_onset": "in the direction in which the crystal conducts best", "lowest_plasmon_eV": 19.65, "interband_onset_eV": null, "reflectance_percent": {"450 nm": 45, "550 nm": 46, "633 nm": 44, "650 nm": 42}, "permittivity_at_633_nm": {"ε1": 14, "ε2": 15}, "interband_ε2": {"0.5 eV": 14, "0.75 eV": 20, "1 eV": 21, "1.25 eV": 12, "1.5 eV": 8.2, "2 eV": 15, "3 eV": 17, "5 eV": 14}, "colour_CIELAB": {"L*": 73, "a*": -1, "b*": 1, "C*": 1}, "sunlight_absorbed_by_an_opaque_piece_percent": 52, "daylight_through_a_10_nm_film_percent": 26, "width_of_hyperbolic_range_eV": 0.0, "absorption_of_a_small_sphere_in_water_um2_per_um3": {"400 to 700 nm": 10, "700 to 1350 nm": 7.5}, "mean_interband_ε2_from_800_to_2500_nm": 16}, "ground_state": {"method": "r²SCAN", "program": "dft", "energy_above_hull_meV_per_atom": 103, "magnetic_order": "none"}, "notes_on_the_results": {"notes": ["The free electrons' plasma energy is 4.35 eV (5.0 at 41° from a, 4.3 at 23° from c and 3.6 along b). The plasmon is given for light polarised in the direction in which the crystal conducts best. That polarisation's ε₁ first rises through zero at 1.46 eV, but with an ε₂ of 5.9 that is too damped to count as a plasmon. The lowest zero that is sharp, or has little loss, is the plasmon at 19.65 eV.", "Up to 8 eV, the mean ε₂ of the transitions between bands has local peaks of 21 at 0.9 eV and 17 at 3.0 eV. For light polarised in the direction in which the crystal conducts best, the ε₂ of the transitions between bands is already over 1 at 0.3 eV, the lowest energy that is looked at, so no onset is given. A clear window, in which it stays under 1 just above the plasmon, is looked for only where the plasmon lies under 5 eV.", "At 633 nm, by axis, ε is 11 + 12i at 32° from c, 15 + 16i along b and 15 + 16i at 13° from a. Depending on the polarisation, the reflectance runs from 36 to 49%, a contrast of 13 points.", "Between 0.5 and 5 eV, a small sphere of it in water absorbs with its most prominent peak at 1.40 eV, where its cross-section for each volume is 12 μm² per μm³ and ε is −2.8 + 6.7i for the polarisation that absorbs most. By 5 eV that cross-section has risen further, to 35. The sphere's plasmon needs ε₁ near −3.5 and a small ε₂.", "From 4.51 eV to 5.41 eV, ε₁ is negative for one polarisation and positive for another, and that is the widest of several such stretches. But to count as hyperbolic it has to be larger in size than ε₂ in both, and no such range is 0.05 eV wide. Within that stretch it comes nearest at 4.72 eV, where ε is −3.3 + 16i at 9° from a and 3.0 + 11i along b."]}, "run_times": {"this_property": ["r²SCAN single point with independent-particle optics (5 atoms, 720 k-points, 56 bands, k·p interpolation between the k-points): 1.9 min on 4 vCPUs (Intel Xeon)."]}}